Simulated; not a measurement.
{"formula": "CeP", "space_group": "Fm-3m", "property": "magnetic moments under pressure", "method": {"name": "r²SCAN+rVV10, from cells of slightly less and more volume with the shape and atoms relaxed, at 0 K", "program": "dft", "known_error": "In our tests of r²SCAN on three strongly magnetic metals, the net moment's fall with pressure was within 12% of the measured one in two of them, but three times too small in YFe₂, and in 29 crystals whose d ln m/d ln V was 1 or more, another meta-GGA found no magnetic order in half, and typically differed by a factor of two in the rest."}, "notes": ["The remaining notes are on the crystal's structure and ground state.", "r²SCAN leaves the 4f electron of trivalent Ce at the Fermi level, which can make an insulator a metal. A partly filled 4f shell has several states in r²SCAN, and a calculation can end in one that is up to 0.1 eV per atom above the lowest.", "r²SCAN+rVV10 can give a metal moments that are too large, or that the real one lacks, and can choose the wrong order."], "caution": "The crystal's structure or ground state is in some doubt; see the notes after the results.", "values": {"log_moment_slope_with_log_volume": 1.52, "hydrostatic_bulk_modulus_GPa": 64.7}, "structure": {"cell": {"a": 5.895}, "sites": [["Ce", "4a", 0, 0, 0], ["P", "4b", 0.5, 0.5, 0.5]], "relaxed_in": "r²SCAN+rVV10", "starting_structure": "a measured one from the Crystallography Open Database"}, "ground_state": {"method": "r²SCAN+rVV10", "program": "dft", "energy_above_hull_meV_per_atom": 0, "magnetic_order": "ferromagnetic", "kind_of_order_is_decided_in_this_method": false}, "notes_on_the_results": {"notes": ["With 2% less and more volume (steps of 0.02 in ln V), and the shape and atoms relaxed, in the same magnetic order, the pressure changes by +1.32 and −1.27 GPa, which is a bulk modulus of 64.7 GPa.", "The integral of the spin density's size, which is 0.48 μB per atom, changes by −3.28% when squeezed and by +2.78% when stretched, so d ln m/d ln V is 1.52. The net moment changes by −0.027 and +0.022 μB per formula unit.", "The remaining notes are on the crystal's structure and ground state.", "The magnetic order is undecided, since the lowest states are too close to rank with confidence."]}, "run_times": {"this_property": ["r²SCAN+rVV10 relaxation in a fixed cell, 3 runs (2 atoms, 16×16×16 k-mesh, spin-polarised, 1 step): 13 to 15 s each on 16 vCPUs (AMD EPYC), summing to 42 s."]}}